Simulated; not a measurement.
{"formula": "CaGaO(BO3)", "space_group": "Ccc2", "property": "Seebeck coefficient against doping and temperature", "of": {"carriers": "electrons"}, "method": {"name": "Boltzmann equation at a constant relaxation time, on HSE06's bands with spin–orbit coupling, as our own script fitted them to its levels and r²SCAN's", "program": "The DFT code and BoltzTraP2 26.3.1", "known_error": "In our only tests with gaps over 1 eV in r²SCAN, on three oxides and TiCoSb, whose gaps reach 2.2 eV, it fell short of all 14 measured coefficients, typically by a third."}, "notes": ["BoltzTraP2 interpolated the bands from 101 k-points that symmetry leaves distinct, and misses further points near the edges by about 2 meV.", "Each mass is that of one parabolic band with as many electrons and the same conductivity or Seebeck coefficient.", "The values without an axis are for grains of all orientations side by side.", "While one sign of carrier conducts, the coefficient depends on how the relaxation time changes with energy, and not on its length. The second set of values has scattering in proportion to the density of states, which in doped crystals missed measurements by more, nearly always falling short, and sometimes had the wrong sign.", "The highest power factor is sought among the dopings of 10¹⁷ to 10²¹ per cm³ that give the coefficient the carriers' own sign, and leave the Fermi level within 0.5 eV of the gap.", "Doping only moves the Fermi level in the static crystal's bands, which is crude at 10²¹ per cm³. Phonon drag and polarons are left out, and whether the crystal can be so doped or so heated isn't calculated.", "The remaining notes are on the crystal's structure and ground state.", "The gap in r²SCAN is typically 20 to 30% too narrow, by our tests."], "caution": "Some of these results are doubtful; see the notes after them.", "structure": {"cell": {"a": 8.302, "b": 15.485, "c": 5.846}, "sites": [["Ca", "8d", 0.1421, 0.0909, 0], ["Ga", "8d", 0.0178, 0.2941, 0.2731], ["B", "8d", 0.24, 0.3917, 0.5401], ["O", "8d", 0.0368, 0.2288, 0.0182], ["O", "8d", 0.129, 0.0569, 0.5735], ["O", "8d", 0.1528, 0.3701, 0.7333], ["O", "8d", 0.1971, 0.3641, 0.3229]], "relaxed_in": "r²SCAN", "starting_structure": "a measured one from the Crystallography Open Database"}, "values": {"net_doping_per_cm3": [1e+18, 1e+19, 1e+20, 1e+21], "seebeck_coefficient_microvolt_per_K": {"300 K": [-407, -216, -70, null], "600 K": [-497, -302, -127, null], "900 K": [-551, -354, -169, null]}, "seebeck_coefficient_with_scattering_by_density_of_states_microvolt_per_K": {"300 K": [-358, -173, -46, null], "600 K": [-449, -255, -90, null], "900 K": [-501, -305, -126, null]}, "seebeck_coefficient_by_axis_microvolt_per_K": {"a": {"300 K": [-407, -216, -70, null], "600 K": [-497, -302, -127, null], "900 K": [-551, -354, -170, null]}, "b": {"300 K": [-407, -216, -70, null], "600 K": [-497, -301, -126, null], "900 K": [-550, -353, -168, null]}, "c": {"300 K": [-407, -216, -70, null], "600 K": [-497, -302, -126, null], "900 K": [-551, -354, -169, null]}}, "conductivity_over_relaxation_time_1e18_per_ohm_m_s": {"300 K": [0.054, 0.54, 5.2, null], "600 K": [0.053, 0.53, 5.1, null], "900 K": [0.052, 0.52, 5.0, null]}, "conductivity_over_relaxation_time_by_axis_1e18_per_ohm_m_s": {"a": {"300 K": [0.051, 0.51, 4.9, null], "600 K": [0.05, 0.5, 4.9, null], "900 K": [0.049, 0.49, 4.8, null]}, "b": {"300 K": [0.052, 0.52, 5.0, null], "600 K": [0.051, 0.51, 4.9, null], "900 K": [0.05, 0.49, 4.8, null]}, "c": {"300 K": [0.059, 0.59, 5.7, null], "600 K": [0.058, 0.58, 5.6, null], "900 K": [0.057, 0.57, 5.5, null]}}, "fermi_level_above_the_conduction_band_bottom_eV": {"300 K": [-0.06, 0.01, 0.15, null], "600 K": [-0.17, -0.04, 0.13, null], "900 K": [-0.3, -0.12, 0.1, null]}, "conductivity_mass_in_electron_masses": {"300 K": [0.52, 0.52, 0.54, null], "600 K": [0.53, 0.53, 0.55, null], "900 K": [0.55, 0.55, 0.56, null]}, "seebeck_mass_in_electron_masses": {"300 K": [0.51, 0.51, 0.52, null], "600 K": [0.52, 0.52, 0.52, null], "900 K": [0.52, 0.52, 0.52, null]}, "highest_power_factor_over_relaxation_time_1e10_W_per_m_K2_s": {"300 K": 3.0, "600 K": 8.2, "900 K": 15}, "doping_at_that_power_factor_per_cm3": {"300 K": 3e+19, "600 K": 9e+19, "900 K": 2e+20}, "seebeck_coefficient_at_that_power_factor_microvolt_per_K": {"300 K": -130, "600 K": -134, "900 K": -135}, "gap_of_these_bands_eV": 5.85}, "ground_state": {"method": "r²SCAN", "program": "dft", "energy_above_hull_meV_per_atom": 10, "magnetic_order": "none"}, "notes_on_the_results": {"notes": ["The bands are r²SCAN's, corrected by a fit to HSE06's own levels at 36 k-points. Near the edges the fit misses a point that is left out of it by about 3 meV, on average.", "The bands have a gap of 5.85 eV, against a gap of 4.68 eV in r²SCAN with spin–orbit coupling.", "Within 0.3 eV of their bottom, the conduction bands have minima at Γ (one valley).", "A null Seebeck coefficient at one doping is where the Fermi level would lie over 0.5 eV beyond the gap, which wasn't calculated."]}, "run_times": {"this_property": ["r²SCAN+SOC single point with band energies, 5 runs (28 atoms, 24 k-points): from 25 s (bands at 6 k-points) to 67 s (bands at 45 k-points) on 16 vCPUs (AMD EPYC), summing to 4.1 min.", "Gaussian-process model of a hybrid's correction to the bands, 3 runs: 1 to 2 s each on 4 vCPUs (Intel Xeon), summing to 4 s.", "HSE06+SOC single point with band energies, 4 runs (28 atoms, 12 k-points, light settings): from 1.9 min (bands at 6 k-points) to 3.2 min (bands at 9 k-points) on 32 vCPUs (AMD EPYC), summing to 10 min.", "BoltzTraP2, band interpolation and Boltzmann transport (28 atoms, 40 bands, 101 irreducible k-points): 9 s on 4 vCPUs (Intel Xeon).", "BoltzTraP2, band interpolation and search for valleys (28 atoms, 40 bands, 101 irreducible k-points): 2 s on 4 vCPUs (Intel Xeon).", "Together these used 6.7 vCPU-hours."]}}